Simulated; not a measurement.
{"formula": "C4H6MnO6", "space_group": "P2_12_12_1", "property": "magnetic ordering temperature, exchange couplings and magnons", "method": {"name": "r²SCAN+U+rVV10 (U = 1.7 eV on Mn) fit to collinear orders' energies, with a classical Monte Carlo", "program": "The DFT code and UppASD 6.0.2", "known_error": "On oxides and fluorides with a U it was mostly too low, and came within a quarter of the measured ordering temperature for 7 of 9 in our first test but only 1 of 11 in a second, where it gave 0.1 to 2 times the measured one, and it was far too high for a ferromagnetic iodide."}, "notes": ["These values belong to the calculated collinear order, which may well not be the real one, and another order would have others.", "The couplings are from the energies of collinear orders, with the relaxed crystal held. 15 runs were made, in cells of up to 136 atoms. The k-meshes have 8 to 27 points.", "The magnons are from linear spin-wave theory without anisotropy.", "The Curie–Weiss temperature is much rougher than an ordering temperature, and can have the wrong sign where couplings compete.", "A coupling's neighbours are the number of such pairs that an atom of its first site has, on average.", "With the same couplings, quantum spins S would have mean-field and Curie–Weiss temperatures (S + 1)/S times as large as these classical ones.", "With a U the couplings and magnons may still be too strong. Classical spins order too low, which can hide that in the temperature.", "The remaining notes are on the crystal's structure and ground state.", "In our tests on oxides of divalent Mn or Ni, the gap in r²SCAN with a U was mostly too narrow, by up to 1.8 eV.", "r²SCAN+U+rVV10 can choose the wrong magnetic order, or give one to a crystal that really has none."], "structure": {"cell": {"a": 7.971, "b": 9.051, "c": 8.785}, "sites": [["Mn", "4a", 0.1054, 0.0696, 0.3877], ["H", "4a", 0.0024, 0.3381, 0.5318], ["H", "4a", 0.0352, 0.3567, 0.3566], ["H", "4a", 0.1039, 0.2144, 0.7698], ["H", "4a", 0.1357, 0.2475, 0.9652], ["H", "4a", 0.1527, 0.4965, 0.7323], ["H", "4a", 0.23, 0.5847, 0.9561], ["C", "4a", 0.0931, 0.4451, 0.8316], ["C", "4a", 0.0944, 0.9406, 0.6998], ["C", "4a", 0.1497, 0.7187, 0.3206], ["C", "4a", 0.1635, 0.2894, 0.851], ["O", "4a", 0.0829, 0.3135, 0.4498], ["O", "4a", 0.0776, 0.8427, 0.3258], ["O", "4a", 0.075, 0.6013, 0.2853], ["O", "4a", 0.1214, 0.5333, 0.9625], ["O", "4a", 0.1393, 0.8811, 0.8244], ["O", "4a", 0.1951, 0.9963, 0.6071]], "relaxed_in": "r²SCAN+U+rVV10 (U = 1.7 eV on Mn)", "starting_structure": "a measured one from the Crystallography Open Database"}, "values": {"neel_temperature_K": 3.5, "mean_field_temperature_K": 5.9, "curie_weiss_temperature_K": -7.1, "model_keeps_the_order": true, "magnon_bandwidth_meV": 0.67, "fastest_magnon_speed_km_per_s": 0.32, "slowest_magnon_speed_km_per_s": 0.17, "mean_spins_with_what_they_induce_μB": {"Mn": 5.0}, "chief_couplings": [{"pair": "Mn–Mn", "distance_Å": 5.12, "neighbours": 2, "spins": "opposed", "J_meV": -0.44}, {"pair": "Mn–Mn", "distance_Å": 5.4, "neighbours": 2, "spins": "opposed", "J_meV": -0.37}, {"pair": "Mn–Mn", "distance_Å": 5.52, "neighbours": 2, "spins": "parallel", "J_meV": -0.07}, {"pair": "Mn–Mn", "distance_Å": 7.28, "neighbours": 2, "spins": "opposed", "J_meV": -0.02}, {"pair": "Mn–Mn", "distance_Å": 7.97, "neighbours": 2, "spins": "parallel", "J_meV": -0.01}, {"pair": "Mn–Mn", "distance_Å": 7.99, "neighbours": 2, "spins": "opposed", "J_meV": -0.01}]}, "ground_state": {"method": "r²SCAN+U+rVV10", "program": "dft", "energy_above_hull_meV_per_atom": 117, "magnetic_order": "antiferromagnetic"}, "notes_on_the_results": {"notes": ["They are fitted to E = −Σ J e·e over pairs of unit vectors, so a positive J favours parallel spins. There are 7 couplings, out to 8.0 Å, which take in those of longer bonds. Of the couplings, 1 is too small to tell from none, and taken as none. The fit misses the energies by 0.01 meV per spin, where those energies span 1.7 meV per spin.", "All of one atom's couplings add up to: Mn +1.53 meV. In such a sum each counts as positive where it favours this order. In the model, parallel spins lie 1.7 meV per spin above this order, with the structure held.", "In the model this order is stable against every small turn, so no spiral, canting or other order lies lower."]}, "run_times": {"this_property": ["r²SCAN+U+rVV10 single point, 15 runs (spin-polarised): from 20 s to 39 s (both of those: 68 atoms, 3×3×3 k-mesh) on 16 vCPUs (AMD EPYC), summing to 7.9 min.", "UppASD, classical Heisenberg Monte Carlo temperature scan with the model's ground state and spin waves (4 spins and 24 couplings per cell, supercells of some thousands of spins): 21 s on 16 vCPUs (AMD EPYC).", "Together these used 2.2 vCPU-hours."]}}